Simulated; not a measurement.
{"material": "amorphous SiO₂/largely crystalline HfO₂ with an oxide layer of 50% Ge and 50% Pm", "family": "dipole layers between amorphous silica and largely crystalline hafnia", "design": {"dopant": "Pm", "codopant": "Ge", "share": 50}, "added_cations_1e14_per_cm2": {"Ge": 3.63, "Pm": 3.63}, "method": "Learned potentials made this structure. NEP89 quenched the two films, and PET-MAD relaxed them, and then, with every mass set to 25 u, melted the middle of the stack at 5000 K, held it at 3200 K for 4.5 ps, cooled it to 1400 K in 9 ps and then to 100 K, and relaxed it. r²SCAN in our DFT code at 500 eV (PAW, Γ point, dipole correction) then relaxed it for up to 12 steps, towards 0.12 eV/Å. Atoms tagged 0 stayed where the potentials put them, and those tagged 2 moved as one body. The undoped stacks' and crystalline oxides' values were calculated beforehand in our DFT code, with the same PAW files. A threshold shift is the vacuum step of a blank, which is the same stack with a layer of HfO₂, less this stack's. The learned potential is poor for open 4f shells, so it melted La in place of Pm, and only the DFT relaxation tells the two apart. There Pm is trivalent, with its 4f electrons held in the core, so their levels are left out of the gap.", "check_against_measurements": "This method missed its check: for six elements, differences between mean shifts were 0.32 V off, where 0.25 was allowed and predicting no change gives 0.44. That supports a large change's direction, and not its size. The other quantities are unchecked. No measured shift was compared for Ge. No measured shift was compared for Pm.", "limits": "There is no silicon channel, gate metal or fixed charge, and the layer was put at the interface by hand. The potentials have no explicit long-range electrostatics. PET-MAD's energies favour large dipoles more than r²SCAN's do, so it probably exaggerates differences between layers. The slab's free faces can set its gap. The melt's height is fixed by an assumed volume for each oxide, which the added thickness mostly repeats.", "note": "This is one small glass. Its step scatters from glass to glass by 0.6 to 1.2 V, depending on the layer, so only the mean of many is a prediction. A state's shares are as our DFT code divides it among the atoms, and another division would give other shares.", "caution": "Some of these results are doubtful; see the notes after them.", "zero_of_the_shifts": "The blank only adds HfO₂ to HfO₂, which should shift nothing, yet its vacuum step lies 0.26 ± 0.05 V from that of the stack with no layer, for an unknown cause. So the zero of these shifts is unsure by about that much, and those from the blank were mostly more negative than the measured ones. This layer's mean shift is negative from the blank and positive from the stack with no layer, so the calculation doesn't show which way it moves a threshold.", "threshold_shift_of_all_cells_V": {"mean": -0.233, "standard_error": 0.072, "cells": 126, "mean_from_the_stack_with_no_layer": 0.036}, "r2SCAN": {"vacuum_step_hafnia_less_silica_eV": -1.837, "slab_gap_eV": 3.92, "highest_filled_state_shares": {"O": 0.95, "Si": 0.01, "Hf": 0.01, "Pm": 0.01, "Ge": 0.01}, "lowest_empty_state_shares": {"O": 0.39, "Si": 0.0, "Hf": 0.6, "Pm": 0.0, "Ge": 0.01}, "threshold_shift_V": 1.07, "largest_force_left_eV_per_angstrom": 0.831, "dopants": {"Ge": {"effective_coordination_number": 4.19, "oxygen_bond_angstrom": 1.78, "share_of_its_oxygens_on_Si": 0.07, "share_of_its_oxygens_on_Hf": 0.6}, "Pm": {"effective_coordination_number": 5.37, "oxygen_bond_angstrom": 2.386, "share_of_its_oxygens_on_Si": 0.48, "share_of_its_oxygens_on_Hf": 0.52}}, "Si_O_Si_bridges": 43, "oxygens_on_one_Si": 10, "O_O_bonds": 0}, "structure_from_the_learned_potentials": {"cell_angstrom": [10.5, 10.5, 29.0], "elements": "O Si Si O O Si Si O O Si O O O O O O Si Si O O O O O Si O O O O O Si O O Si Si Si O O O O O Si O Si O O Si O Si O O O O O O Si Si Si O Si O Si O O O O O Si Si Si O O O O O Hf O O O O O Hf O Hf O Hf O O O O Hf O O O O O Hf O Hf Hf O Hf O O Hf Hf O O O O Hf O O Hf O O Hf Hf O Hf Hf O Hf Hf O O O Hf O O O O Hf O Hf O O Hf Hf O O O O O O O Pm O Ge O O Pm O O Pm O O O O O O Ge Ge O Ge Pm O", "tags": "1000100101101101111100110000111110100111001011001001100111001011001001112222122121212212112222211222212112121122122112121111112121122112221111111111111111111111111111", "positions_angstrom": [[1.558, 2.846, 11.042], [0.858, 0.258, 6.414], [0.683, 7.931, 6.066], [0.767, 7.976, 7.696], [9.315, 3.737, 10.004], [5.648, 7.048, 6.321], [1.409, 3.101, 6.479], [4.79, 5.634, 12.335], [6.904, 7.275, 5.268], [0.006, 6.489, 15.672], [1.566, 0.047, 11.536], [8.52, 2.298, 7.942], [9.632, 7.697, 16.431], [5.439, 7.817, 11.143], [2.857, 6.079, 7.786], [4.332, 10.214, 11.161], [4.123, 6.929, 11.606], [7.828, 0.943, 11.666], [9.721, 6.006, 11.384], [2.362, 9.098, 9.614], [10.346, 3.455, 6.221], [1.143, 9.414, 5.532], [8.974, 4.343, 13.262], [0.022, 9.938, 11.478], [4.306, 6.373, 5.665], [8.108, 4.556, 6.72], [7.948, 8.412, 7.353], [8.141, 2.042, 5.468], [6.198, 9.521, 9.29], [8.05, 2.911, 9.366], [1.103, 4.745, 12.767], [3.235, 6.518, 10.316], [4.456, 4.669, 13.59], [8.178, 8.204, 5.732], [5.713, 9.36, 10.809], [1.36, 10.481, 7.937], [1.685, 6.778, 5.538], [3.025, 1.299, 9.668], [6.996, 9.965, 11.638], [3.205, 7.748, 12.6], [8.206, 0.493, 6.022], [6.148, 6.028, 7.469], [10.107, 5.384, 12.857], [6.993, 0.261, 7.117], [3.458, 3.483, 12.937], [2.812, 10.392, 10.49], [1.627, 2.932, 8.066], [8.802, 3.104, 6.545], [10.274, 9.376, 9.911], [5.395, 8.51, 7.05], [6.852, 3.969, 8.971], [0.834, 5.472, 9.412], [5.713, 10.116, 18.367], [9.749, 0.4, 6.536], [2.838, 5.842, 6.192], [2.307, 2.75, 9.566], [9.765, 5.319, 9.902], [3.962, 5.437, 14.904], [6.639, 9.308, 7.785], [1.596, 1.596, 5.846], [1.846, 3.32, 12.586], [2.412, 4.269, 5.906], [1.366, 2.306, 13.749], [7.488, 1.735, 10.286], [9.667, 7.594, 5.543], [8.064, 9.692, 5.027], [2.488, 5.561, 9.276], [0.899, 9.18, 8.787], [7.376, 5.182, 8.037], [8.601, 5.935, 8.897], [7.62, 6.34, 14.676], [3.192, 4.109, 9.562], [4.526, 6.548, 22.161], [4.196, 8.298, 23.972], [3.048, 10.048, 23.546], [7.005, 4.798, 23.926], [5.41, 2.788, 18.268], [9.449, 8.301, 23.969], [7.048, 10.052, 21.967], [8.621, 6.375, 18.564], [0.384, 1.298, 22.44], [2.904, 0.119, 14.555], [5.641, 4.798, 22.448], [0.62, 8.256, 20.258], [3.051, 3.048, 23.544], [1.753, 4.804, 23.922], [3.12, 2.186, 16.384], [7.054, 6.542, 21.965], [5.845, 8.291, 20.298], [9.968, 4.707, 18.398], [4.524, 3.048, 22.153], [4.522, 10.051, 22.162], [9.775, 6.552, 22.156], [1.752, 1.298, 23.912], [9.448, 4.804, 23.973], [1.964, 10.044, 19.766], [6.746, 4.839, 16.523], [8.304, 6.549, 23.549], [5.639, 1.301, 22.451], [9.446, 1.294, 23.968], [8.302, 3.05, 23.554], [8.382, 1.239, 19.863], [1.798, 3.052, 21.96], [4.322, 1.157, 17.758], [7.589, 4.204, 14.69], [7.054, 3.049, 21.968], [3.117, 9.906, 18.06], [9.774, 3.052, 22.164], [3.03, 1.443, 19.48], [2.124, 6.455, 19.76], [9.768, 10.049, 22.151], [7.007, 8.298, 23.918], [7.052, 6.672, 19.847], [1.798, 10.046, 21.959], [1.803, 6.548, 21.96], [6.783, 3.002, 19.77], [7.616, 6.665, 16.638], [4.193, 1.303, 23.972], [4.468, 8.366, 18.512], [3.05, 6.548, 23.547], [4.546, 8.415, 16.388], [9.978, 8.171, 18.547], [1.841, 3.007, 19.882], [6.079, 4.883, 20.264], [2.961, 4.534, 19.369], [3.393, 6.706, 18.19], [0.389, 4.803, 22.445], [8.447, 2.657, 15.492], [1.755, 8.3, 23.916], [5.453, 0.691, 16.034], [3.119, 8.338, 20.083], [8.302, 10.048, 23.548], [7.005, 1.303, 23.927], [7.042, 10.174, 19.867], [6.052, 6.874, 18.113], [4.195, 4.794, 23.967], [0.388, 8.302, 22.441], [5.637, 8.3, 22.448], [0.323, 2.772, 18.415], [0.569, 1.222, 20.336], [5.856, 1.272, 20.417], [0.536, 4.759, 20.275], [0.654, 6.494, 18.404], [7.253, 8.626, 16.277], [8.326, 8.602, 19.584], [5.111, 1.225, 13.687], [8.378, 3.823, 19.026], [9.234, 1.146, 15.777], [10.235, 8.827, 12.555], [5.776, 9.438, 14.045], [2.865, 8.17, 14.708], [0.494, 1.157, 16.041], [1.55, 6.722, 15.841], [4.468, 4.889, 17.192], [9.414, 0.636, 11.657], [7.168, 1.697, 12.891], [8.77, 10.405, 14.705], [8.77, 0.837, 17.462], [5.744, 3.728, 13.994], [0.288, 10.09, 18.501], [9.869, 1.208, 18.823], [5.821, 9.47, 15.796], [10.194, 6.542, 14.035], [1.97, 1.442, 15.186], [8.269, 8.527, 13.72], [9.759, 5.175, 16.365]]}, "structure_after_r2SCAN": {"cell_angstrom": [10.5, 10.5, 29.0], "elements": "O Si Si O O Si Si O O Si O O O O O O Si Si O O O O O Si O O O O O Si O O Si Si Si O O O O O Si O Si O O Si O Si O O O O O O Si Si Si O Si O Si O O O O O Si Si Si O O O O O Hf O O O O O Hf O Hf O Hf O O O O Hf O O O O O Hf O Hf Hf O Hf O O Hf Hf O O O O Hf O O Hf O O Hf Hf O Hf Hf O Hf Hf O O O Hf O O O O Hf O Hf O O Hf Hf O O O O O O O Pm O Ge O O Pm O O Pm O O O O O O Ge Ge O Ge Pm O", "tags": "1000100101101101111100110000111110100111001011001001100111001011001001112222122121212212112222211222212112121122122112121111112121122112221111111111111111111111111111", "positions_angstrom": [[1.257, 2.758, 10.889], [0.858, 0.258, 6.414], [0.683, 7.931, 6.066], [0.767, 7.976, 7.696], [9.322, 3.802, 9.916], [5.648, 7.048, 6.321], [1.409, 3.101, 6.479], [4.542, 5.558, 12.364], [6.904, 7.275, 5.268], [-0.36, 6.379, 15.399], [1.567, 0.072, 11.508], [8.52, 2.298, 7.942], [9.046, 7.441, 16.078], [5.431, 7.768, 11.205], [2.857, 6.079, 7.786], [4.336, 10.222, 11.139], [4.042, 6.931, 11.645], [7.828, 0.954, 11.693], [9.529, 6.118, 11.225], [2.375, 9.117, 9.595], [10.346, 3.455, 6.221], [1.143, 9.414, 5.532], [8.806, 4.166, 12.858], [0.024, 9.956, 11.493], [4.306, 6.373, 5.665], [8.108, 4.556, 6.72], [7.948, 8.412, 7.353], [8.141, 2.042, 5.468], [6.165, 9.466, 9.294], [8.062, 2.924, 9.358], [0.906, 4.779, 12.502], [3.199, 6.592, 10.3], [4.141, 4.398, 13.409], [8.178, 8.204, 5.732], [5.7, 9.311, 10.826], [1.36, 10.481, 7.937], [1.685, 6.778, 5.538], [3.043, 1.352, 9.705], [7.02, 9.968, 11.582], [3.154, 7.809, 12.605], [8.206, 0.493, 6.022], [6.148, 6.028, 7.469], [9.869, 5.317, 12.609], [6.993, 0.261, 7.117], [3.159, 3.284, 12.634], [2.813, 10.415, 10.456], [1.627, 2.932, 8.066], [8.802, 3.104, 6.545], [10.29, 9.351, 9.944], [5.395, 8.51, 7.05], [6.852, 3.969, 8.971], [0.802, 5.554, 9.37], [5.177, 9.66, 17.866], [9.749, 0.4, 6.536], [2.838, 5.842, 6.192], [2.23, 2.757, 9.568], [9.73, 5.385, 9.783], [3.519, 4.812, 14.809], [6.639, 9.308, 7.785], [1.596, 1.596, 5.846], [1.532, 3.288, 12.411], [2.412, 4.269, 5.906], [0.926, 2.471, 13.676], [7.551, 1.73, 10.28], [9.667, 7.594, 5.543], [8.064, 9.692, 5.027], [2.457, 5.605, 9.288], [0.899, 9.18, 8.787], [7.376, 5.182, 8.037], [8.58, 6.004, 8.8], [7.269, 5.964, 14.204], [3.077, 4.136, 9.66], [3.932, 6.13, 21.682], [3.602, 7.879, 23.493], [2.454, 9.63, 23.067], [6.411, 4.38, 23.446], [4.953, 2.429, 17.84], [8.855, 7.882, 23.49], [6.454, 9.633, 21.487], [8.071, 5.953, 18.115], [-0.21, 0.88, 21.96], [2.693, 0.281, 14.056], [5.046, 4.379, 21.968], [0.051, 7.855, 19.846], [2.456, 2.629, 23.064], [1.159, 4.385, 23.443], [2.62, 1.997, 16.256], [6.46, 6.124, 21.485], [5.234, 7.871, 19.809], [9.445, 4.305, 17.9], [3.93, 2.63, 21.674], [3.928, 9.632, 21.682], [9.181, 6.133, 21.677], [1.157, 0.88, 23.433], [8.854, 4.385, 23.493], [1.417, 9.654, 19.296], [6.43, 4.396, 16.052], [7.71, 6.13, 23.07], [5.045, 0.882, 21.971], [8.852, 0.876, 23.488], [7.708, 2.631, 23.075], [7.795, 0.79, 19.359], [1.204, 2.634, 21.48], [3.86, 0.778, 17.428], [7.371, 3.787, 14.212], [6.46, 2.63, 21.488], [2.555, 9.593, 17.586], [9.18, 2.634, 21.684], [2.49, 1.026, 19.134], [1.611, 6.038, 19.278], [9.174, 9.63, 21.672], [6.413, 7.88, 23.438], [6.446, 6.279, 19.338], [1.204, 9.627, 21.48], [1.209, 6.129, 21.48], [6.304, 2.582, 19.33], [7.109, 6.282, 16.146], [3.599, 0.884, 23.492], [3.84, 7.955, 17.865], [2.456, 6.129, 23.068], [3.855, 8.24, 15.751], [9.406, 7.769, 18.17], [1.299, 2.611, 19.405], [5.538, 4.468, 19.771], [2.449, 4.122, 18.988], [2.888, 6.226, 17.731], [-0.205, 4.384, 21.966], [8.506, 2.494, 15.176], [1.161, 7.882, 23.437], [4.95, 0.408, 15.649], [2.54, 7.945, 19.518], [7.708, 9.629, 23.069], [6.41, 0.884, 23.448], [6.437, 9.728, 19.399], [5.495, 6.476, 17.567], [3.601, 4.376, 23.487], [-0.206, 7.883, 21.962], [5.042, 7.881, 21.968], [-0.176, 2.364, 17.898], [-0.021, 0.85, 19.874], [5.261, 0.843, 19.913], [-0.033, 4.333, 19.787], [0.118, 6.12, 17.978], [6.654, 8.221, 15.714], [7.729, 8.167, 19.17], [4.868, 1.064, 13.373], [7.88, 3.381, 18.565], [8.977, 0.842, 15.342], [10.358, 8.894, 12.67], [5.625, 9.399, 13.565], [1.837, 8.56, 14.176], [0.249, 0.45, 15.474], [1.088, 6.989, 15.553], [4.124, 4.462, 16.879], [9.414, 0.637, 11.696], [7.082, 1.817, 12.815], [8.345, 10.185, 14.265], [8.348, 0.494, 16.946], [5.432, 3.428, 13.643], [-0.277, 9.676, 18.085], [9.327, 0.823, 18.375], [5.257, 9.172, 15.263], [9.828, 6.47, 13.766], [1.643, 1.403, 14.889], [7.914, 8.249, 13.502], [9.524, 4.945, 15.931]]}, "notes_on_the_results": {"known_limit": "Where our DFT code holds a lanthanide's 4f shell in the core, it uses pslibrary's PAW files with an added f projector. That projector was set by agreement with VASP, so a repeat in VASP isn't wholly independent. "}, "run_times": ["melt and quench of 2 cells with the learned potential PET-MAD, 64 runs (166 atoms): 2,229 to 7,440 s each on 4 vCPUs (AMD EPYC, Intel Xeon).", "r²SCAN relaxation in our DFT code, 127 runs (166 atoms): 146 to 2,264 s each on 16 vCPUs (AMD EPYC, Intel Xeon).", "HSE06 single point in our DFT code, 4 runs (166 atoms): 524 to 1,050 s each on 16 vCPUs (AMD EPYC, Intel Xeon)."]}